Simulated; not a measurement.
{"material": "CoAl on SiGe(110)", "family": "metallic compounds on silicon and germanium", "design": {"semiconductor": "SiGe", "face": "(110)", "contact": "CoAl"}, "name": "CoAl on SiGe(110)", "semiconductor": "SiGe", "semiconductor_face": "(110)", "contact": "CoAl", "contact_structure": "CsCl type", "contact_space_group": "Pm-3m", "spin": "none, so any magnetic order is left out", "terminating_element": null, "segregated_element": null, "method": "Periodic cells of alternating semiconductor and contact, each with two interfaces and its own orientation of the contact, which takes the strain. The learned potential PET-MAD chose each cell's endings and arrangement. Our DFT code then relaxed all but the semiconductor's middle in r²SCAN (PAW, 480 eV). A barrier joins r²SCAN's Fermi level to the bulk's HSE06 band edges through the electrostatic potential in that middle, with spin–orbit coupling in the valence edge. It and the interface energy are means of the cell's two interfaces. The interface energy is against the bulk semiconductor and the strained contact, whose strain energy is the learned potential's, at the chemical potentials given, which are in the middle of any range that is left free, and against the pure element for any added atoms. That with no reservoir has each cell at the potentials that favour it least, of those that the two crystals allow. A relaxation has settled once its forces are under 0.12 eV/Å and the next step promises under 0.03 eV, or once they are under 0.35 eV/Å and two steps have gained under 0.03 eV.", "check_against_measurements": {"summary": "This method failed its comparison with measurements on such contacts. Against published barriers of 12 compound contacts on Si and Ge, half of them sputtered nitrides and most with one reading, it was 0.30 eV off (root mean square). The difference between two contacts was 0.36 eV off, which is worse than the 0.26 eV of predicting none, and had the right sign in only 7 of 18 pairs that differ by 0.2 eV or more. Three of the nitrides, including the worst miss, had an amorphous layer at the interface, which the calculation lacks, but it fails without them too. SiGe and interface energies are unchecked. So these values are this method's, and aren't known to be a real contact's.", "properties": {}}, "notes": ["every interface is clean and at 0 K; the search lets the outer 3 to 4 Å of each crystal mix, which for a reactive metal can take up most or all of the contact, as that may be only 11 Å thick", "the search is short and can miss the lowest arrangement, and the barriers have no image lowering or band bending", "the k-mesh is shifted to leave out the zone's centre, so states at a band's very edge aren't sampled; a negative barrier means that the Fermi level lies in the band, and its size is rough", "VASP supplied the band edges' small steps from the k-mesh to the true extrema, and the spin–orbit shift", "SiGe is an ordered crystal, which stands for the alloy with equal parts"], "caution": "Some of these results are doubtful; see the notes after them.", "electron_barrier_eV": 0.64, "hole_barrier_eV": 0.4, "hse06_band_gap_eV": 1.03, "interface_energy_J_per_m2": 1.24, "interface_energy_with_no_reservoir_J_per_m2": 1.64, "values_are": "means over the cells", "cells_without_a_result": 0, "barrier_standard_error_eV": 0.08, "barrier_standard_error_is": "from the 0.14 eV by which such a contact's cells usually scatter", "chemical_potentials_against_the_elements_eV": {"Si": 0.01, "Ge": 0.01, "Co": -0.54, "Al": -0.54}, "cells": [{"contact_face": "(100)", "contact_strains_percent": [4.1, -1.8], "area_angstrom2": 65.2, "formula": "Al33Co40Ge42Si45", "electron_barrier_eV": 0.68, "hole_barrier_eV": 0.35, "interface_energy_J_per_m2": 1.07, "rough_electron_barriers_at_the_semiconductors_upper_and_lower_faces_from_the_field_in_its_middle_eV": [0.56, 0.8], "k_mesh": [6, 2, 1], "largest_force_eV_per_angstrom": 0.112, "relaxation_settled": true, "thickest_mixed_layer_angstrom": 0.1, "contact_atoms": 73, "contact_atoms_over_3.6_angstrom_from_the_semiconductors": 41, "structure_from_the_learned_potential": {"lattice_angstrom": [[0.0, 5.545, 0.0], [-11.762, 0.0, 0.0], [3.736, -2.702, 40.043]], "species": ["Co", "Co", "Co", "Co", "Co", "Co", "Co", "Co", "Al", "Al", "Al", "Al", "Al", "Al", "Al", "Al", "Co", "Co", "Co", "Co", "Co", "Co", "Co", "Co", "Si", "Si", "Si", "Si", "Si", "Ge", "Ge", "Ge", "Si", "Si", "Ge", "Si", "Ge", "Ge", "Ge", "Si", "Ge", "Si", "Si", "Ge", "Si", "Si", "Si", "Ge", "Ge", "Ge", "Si", "Si", "Si", "Ge", "Ge", "Ge", "Si", "Si", "Si", "Ge", "Ge", "Ge", "Si", "Si", "Si", "Ge", "Ge", "Ge", "Si", "Si", "Si", "Ge", "Ge", "Ge", "Si", "Si", "Si", "Ge", "Ge", "Ge", "Si", "Si", "Si", "Ge", "Ge", "Ge", "Si", "Si", "Si", "Ge", "Ge", "Ge", "Ge", "Ge", "Si", "Si", "Ge", "Si", "Si", "Si", "Ge", "Si", "Ge", "Ge", "Ge", "Ge", "Al", "Ge", "Si", "Si", "Si", "Si", "Co", "Co", "Co", "Co", "Co", "Co", "Co", "Co", "Al", "Al", "Al", "Al", "Al", "Al", "Al", "Al", "Co", "Co", "Co", "Co", "Co", "Co", "Co", "Co", "Al", "Al", "Al", "Al", "Al", "Al", "Al", "Al", "Co", "Co", "Co", "Co", "Co", "Co", "Co", "Co", "Al", "Al", "Al", "Al", "Al", "Al", "Al", "Al"], "cartesian_positions_angstrom": [[-6.439, 3.306, -18.189], [-3.493, 3.309, -18.192], [-3.49, 0.542, -18.192], [-0.547, 3.308, -18.185], [-9.365, 3.304, -18.18], [-0.55, 0.54, -18.183], [-6.437, 0.535, -18.182], [-9.367, 0.534, -18.17], [-4.956, 4.695, -16.822], [-4.972, 1.924, -16.821], [-2.027, 4.698, -16.816], [-2.024, 1.935, -16.812], [-10.849, 4.69, -16.804], [-7.894, 4.694, -16.796], [-10.835, 1.921, -16.795], [-7.895, 1.913, -16.758], [-3.548, 3.31, -15.329], [-0.538, 3.32, -15.325], [-9.36, 3.333, -15.31], [-6.396, 3.332, -15.311], [-3.507, 0.566, -15.308], [-9.424, 0.472, -15.295], [-0.59, 0.539, -15.298], [-6.319, 0.493, -15.276], [-2.051, 4.669, -14.166], [-7.881, 4.707, -14.106], [-10.926, 4.712, -14.071], [-4.851, 4.728, -14.044], [-5.031, 1.946, -14.03], [-2.05, 1.899, -13.921], [-10.765, 1.903, -13.922], [-7.868, 1.823, -13.874], [-5.812, 2.619, -11.816], [-1.96, 2.985, -11.795], [-7.817, 4.041, -11.783], [-9.828, 2.653, -11.736], [-4.047, 4.25, -11.739], [-11.624, 4.237, -11.733], [-1.958, 1.472, -9.864], [-7.827, 5.484, -9.845], [-5.893, 1.352, -9.8], [-3.91, 5.604, -9.797], [-0.01, 5.603, -9.799], [-9.772, 1.333, -9.772], [-5.88, 2.778, -7.859], [-1.958, 2.777, -7.848], [-9.792, 2.778, -7.848], [-3.91, 4.166, -7.857], [-0.002, 4.164, -7.859], [-7.833, 4.159, -7.844], [0.003, -0.003, -5.887], [-7.838, 0.006, -5.884], [-3.92, -0.001, -5.886], [-1.957, 1.384, -5.886], [-9.801, 1.389, -5.884], [-5.874, 1.392, -5.89], [-9.802, 2.772, -3.921], [-5.881, 2.772, -3.921], [-1.96, 2.772, -3.921], [0.0, 4.158, -3.921], [-7.841, 4.158, -3.921], [-3.921, 4.158, -3.921], [-7.841, 0.0, -1.96], [-3.921, 0.0, -1.96], [0.0, 0.0, -1.96], [-9.802, 1.386, -1.96], [-5.881, 1.386, -1.96], [-1.96, 1.386, -1.96], [-5.881, 2.772, 0.0], [-1.96, 2.772, 0.0], [-9.802, 2.772, 0.0], [-7.841, 4.158, 0.0], [-3.921, 4.158, 0.0], [0.0, 4.158, 0.0], [-3.921, 0.0, 1.96], [0.0, 0.0, 1.96], [-7.841, 0.0, 1.96], [-5.881, 1.386, 1.96], [-1.96, 1.386, 1.96], [-9.802, 1.386, 1.96], [-1.96, 2.772, 3.921], [-9.802, 2.772, 3.921], [-5.881, 2.772, 3.921], [-3.921, 4.158, 3.921], [0.0, 4.158, 3.921], [-7.841, 4.158, 3.921], [-0.015, 0.004, 5.882], [-7.843, 0.009, 5.87], [-3.923, -0.006, 5.894], [-1.979, 1.396, 5.897], [-9.808, 1.371, 5.87], [-5.871, 1.394, 5.901], [0.005, 4.098, 7.802], [-7.871, 4.124, 7.797], [-5.881, 2.839, 7.843], [-1.98, 2.798, 7.865], [-3.926, 4.234, 7.919], [-9.815, 2.716, 7.852], [-7.804, 5.493, 9.734], [-0.005, 5.346, 9.818], [-1.822, 1.423, 9.816], [-3.946, 0.198, 9.849], [-6.005, 1.545, 9.829], [-9.827, 1.309, 9.827], [-7.208, 4.744, 11.979], [-4.166, 4.728, 12.008], [-10.11, 4.769, 11.997], [-1.112, 4.72, 12.021], [-6.997, 2.008, 12.139], [-1.255, 1.994, 12.145], [-10.041, 2.006, 12.143], [-4.2, 1.977, 12.235], [-8.57, 3.339, 13.326], [-2.687, 3.364, 13.356], [-8.564, 0.646, 13.365], [-2.67, 0.616, 13.395], [-5.656, 3.394, 13.394], [-11.507, 3.319, 13.396], [-11.519, 0.647, 13.406], [-5.661, 0.608, 13.411], [-10.037, 4.763, 14.841], [-1.214, 4.762, 14.878], [-4.157, 4.77, 14.878], [-7.13, 4.768, 14.877], [-4.164, 1.995, 14.882], [-7.114, 1.997, 14.879], [-10.032, 1.988, 14.884], [-1.229, 1.991, 14.888], [-5.639, 3.384, 16.253], [-11.509, 3.378, 16.255], [-2.694, 3.381, 16.258], [-8.578, 3.38, 16.258], [-5.639, 0.606, 16.257], [-11.509, 0.604, 16.26], [-2.694, 0.605, 16.263], [-8.577, 0.605, 16.262], [-7.105, 4.766, 17.664], [-4.168, 4.766, 17.662], [-1.222, 4.765, 17.661], [-10.046, 4.765, 17.659], [-7.104, 1.993, 17.661], [-4.169, 1.993, 17.659], [-1.223, 1.992, 17.661], [-10.046, 1.992, 17.664], [-5.635, 3.378, 19.061], [-2.698, 3.378, 19.058], [-11.516, 3.379, 19.057], [-8.573, 3.379, 19.06], [-5.635, 0.606, 19.06], [-2.698, 0.606, 19.057], [-11.516, 0.606, 19.058], [-8.573, 0.607, 19.06], [-7.102, 4.765, 20.459], [-4.168, 4.763, 20.461], [-1.229, 4.766, 20.45], [-10.044, 4.767, 20.45], [-7.102, 1.992, 20.46], [-4.168, 1.992, 20.457], [-1.229, 1.993, 20.45], [-10.044, 1.993, 20.453]]}, "structure_relaxed_in_r2scan": {"lattice_angstrom": [[0.0, 5.545, 0.0], [-11.762, 0.0, 0.0], [3.757, -2.66, 39.96]], "species": ["Co", "Co", "Co", "Co", "Co", "Co", "Co", "Co", "Al", "Al", "Al", "Al", "Al", "Al", "Al", "Al", "Co", "Co", "Co", "Co", "Co", "Co", "Co", "Co", "Si", "Si", "Si", "Si", "Si", "Ge", "Ge", "Ge", "Si", "Si", "Ge", "Si", "Ge", "Ge", "Ge", "Si", "Ge", "Si", "Si", "Ge", "Si", "Si", "Si", "Ge", "Ge", "Ge", "Si", "Si", "Si", "Ge", "Ge", "Ge", "Si", "Si", "Si", "Ge", "Ge", "Ge", "Si", "Si", "Si", "Ge", "Ge", "Ge", "Si", "Si", "Si", "Ge", "Ge", "Ge", "Si", "Si", "Si", "Ge", "Ge", "Ge", "Si", "Si", "Si", "Ge", "Ge", "Ge", "Si", "Si", "Si", "Ge", "Ge", "Ge", "Ge", "Ge", "Si", "Si", "Ge", "Si", "Si", "Si", "Ge", "Si", "Ge", "Ge", "Ge", "Ge", "Al", "Ge", "Si", "Si", "Si", "Si", "Co", "Co", "Co", "Co", "Co", "Co", "Co", "Co", "Al", "Al", "Al", "Al", "Al", "Al", "Al", "Al", "Co", "Co", "Co", "Co", "Co", "Co", "Co", "Co", "Al", "Al", "Al", "Al", "Al", "Al", "Al", "Al", "Co", "Co", "Co", "Co", "Co", "Co", "Co", "Co", "Al", "Al", "Al", "Al", "Al", "Al", "Al", "Al"], "cartesian_positions_angstrom": [[-6.436, 3.296, -18.141], [-3.483, 3.297, -18.151], [-3.473, 0.529, -18.153], [-0.538, 3.296, -18.148], [-9.346, 3.294, -18.139], [-0.546, 0.529, -18.15], [-6.425, 0.522, -18.13], [-9.359, 0.52, -18.126], [-4.938, 4.679, -16.784], [-4.965, 1.91, -16.782], [-2.012, 4.676, -16.774], [-2.013, 1.934, -16.778], [-10.846, 4.674, -16.774], [-7.888, 4.695, -16.74], [-10.819, 1.907, -16.768], [-7.887, 1.894, -16.707], [-3.593, 3.282, -15.31], [-0.456, 3.284, -15.314], [-9.337, 3.324, -15.278], [-6.41, 3.321, -15.276], [-3.441, 0.568, -15.272], [-9.498, 0.447, -15.26], [-0.622, 0.551, -15.271], [-6.242, 0.468, -15.246], [-2.021, 4.62, -14.139], [-7.876, 4.746, -14.09], [-10.941, 4.703, -14.044], [-4.825, 4.72, -14.018], [-5.02, 1.938, -13.999], [-2.036, 1.977, -13.935], [-10.761, 1.899, -13.887], [-7.866, 1.786, -13.868], [-5.828, 2.592, -11.78], [-1.98, 3.07, -11.796], [-7.832, 4.038, -11.77], [-9.847, 2.645, -11.691], [-4.109, 4.242, -11.697], [-11.608, 4.248, -11.704], [-1.97, 1.481, -9.889], [-7.837, 5.473, -9.814], [-5.916, 1.343, -9.766], [-3.924, 5.613, -9.777], [-0.018, 5.614, -9.778], [-9.774, 1.324, -9.738], [-5.886, 2.781, -7.845], [-1.966, 2.768, -7.859], [-9.801, 2.78, -7.834], [-3.912, 4.166, -7.853], [-0.017, 4.162, -7.855], [-7.842, 4.151, -7.826], [-0.004, -0.004, -5.885], [-7.842, 0.008, -5.881], [-3.921, -0.002, -5.884], [-1.962, 1.387, -5.889], [-9.809, 1.387, -5.878], [-5.876, 1.39, -5.884], [-9.802, 2.772, -3.921], [-5.881, 2.772, -3.921], [-1.96, 2.772, -3.921], [0.0, 4.158, -3.921], [-7.841, 4.158, -3.921], [-3.921, 4.158, -3.921], [-7.841, 0.0, -1.96], [-3.921, 0.0, -1.96], [0.0, 0.0, -1.96], [-9.802, 1.386, -1.96], [-5.881, 1.386, -1.96], [-1.96, 1.386, -1.96], [-5.881, 2.772, 0.0], [-1.96, 2.772, 0.0], [-9.802, 2.772, 0.0], [-7.841, 4.158, 0.0], [-3.921, 4.158, 0.0], [0.0, 4.158, 0.0], [-3.921, 0.0, 1.96], [0.0, 0.0, 1.96], [-7.841, 0.0, 1.96], [-5.881, 1.386, 1.96], [-1.96, 1.386, 1.96], [-9.802, 1.386, 1.96], [-1.96, 2.772, 3.921], [-9.802, 2.772, 3.921], [-5.881, 2.772, 3.921], [-3.921, 4.158, 3.921], [0.0, 4.158, 3.921], [-7.841, 4.158, 3.921], [-0.023, -0.015, 5.883], [-7.869, -0.016, 5.884], [-3.945, -0.014, 5.891], [-1.996, 1.375, 5.887], [-9.826, 1.356, 5.865], [-5.895, 1.379, 5.895], [-0.034, 4.067, 7.798], [-7.906, 4.073, 7.804], [-5.9, 2.813, 7.826], [-2.031, 2.797, 7.822], [-3.962, 4.225, 7.907], [-9.852, 2.661, 7.861], [-7.801, 5.465, 9.708], [-0.18, 5.394, 9.749], [-1.933, 1.496, 9.811], [-4.015, 0.189, 9.832], [-6.048, 1.541, 9.825], [-9.886, 1.225, 9.857], [-7.179, 4.768, 11.971], [-4.122, 4.737, 12.03], [-10.03, 4.821, 12.096], [-1.036, 4.756, 11.98], [-6.967, 2.031, 12.127], [-1.225, 2.02, 12.13], [-10.007, 2.002, 12.155], [-4.125, 2.111, 12.176], [-8.567, 3.362, 13.33], [-2.518, 3.464, 13.331], [-8.49, 0.689, 13.352], [-2.637, 0.654, 13.357], [-5.713, 3.481, 13.352], [-11.447, 3.344, 13.366], [-11.518, 0.686, 13.387], [-5.588, 0.657, 13.379], [-10.005, 4.8, 14.842], [-1.172, 4.807, 14.86], [-4.118, 4.801, 14.826], [-7.09, 4.814, 14.853], [-4.119, 2.049, 14.817], [-7.062, 2.033, 14.851], [-10.001, 2.012, 14.857], [-1.201, 2.029, 14.862], [-5.596, 3.422, 16.209], [-11.474, 3.407, 16.223], [-2.664, 3.419, 16.218], [-8.543, 3.41, 16.221], [-5.59, 0.643, 16.218], [-11.481, 0.641, 16.224], [-2.67, 0.642, 16.225], [-8.538, 0.642, 16.224], [-7.067, 4.799, 17.622], [-4.134, 4.799, 17.622], [-1.194, 4.798, 17.624], [-10.012, 4.798, 17.624], [-7.064, 2.026, 17.623], [-4.134, 2.029, 17.62], [-1.198, 2.025, 17.626], [-10.011, 2.023, 17.629], [-5.603, 3.411, 19.022], [-2.667, 3.411, 19.023], [-11.487, 3.41, 19.017], [-8.538, 3.41, 19.017], [-5.599, 0.637, 19.02], [-2.67, 0.637, 19.021], [-11.49, 0.638, 19.019], [-8.536, 0.637, 19.019], [-7.066, 4.796, 20.42], [-4.136, 4.792, 20.428], [-1.202, 4.796, 20.415], [-10.013, 4.798, 20.408], [-7.068, 2.022, 20.42], [-4.136, 2.023, 20.422], [-1.201, 2.023, 20.416], [-10.013, 2.023, 20.41]]}}, {"contact_face": "(110)", "contact_strains_percent": [-1.8, -1.8], "area_angstrom2": 65.2, "formula": "Al40Co43Ge39Si40", "electron_barrier_eV": 0.56, "hole_barrier_eV": 0.48, "interface_energy_J_per_m2": 1.15, "rough_electron_barriers_at_the_semiconductors_upper_and_lower_faces_from_the_field_in_its_middle_eV": [0.46, 0.66], "k_mesh": [4, 4, 1], "largest_force_eV_per_angstrom": 0.115, "relaxation_settled": true, "thickest_mixed_layer_angstrom": 2.0, "contact_atoms": 83, "contact_atoms_over_3.6_angstrom_from_the_semiconductors": 52, "structure_from_the_learned_potential": {"lattice_angstrom": [[3.921, 5.545, 0.0], [-7.841, 5.545, 0.0], [1.101, -2.864, 39.177]], "species": ["Al", "Al", "Al", "Al", "Al", "Al", "Co", "Co", "Co", "Co", "Co", "Co", "Al", "Co", "Si", "Co", "Al", "Co", "Al", "Al", "Co", "Al", "Co", "Co", "Si", "Co", "Ge", "Si", "Ge", "Ge", "Ge", "Si", "Ge", "Si", "Si", "Ge", "Si", "Si", "Ge", "Si", "Ge", "Ge", "Si", "Si", "Si", "Ge", "Ge", "Ge", "Si", "Si", "Si", "Ge", "Ge", "Ge", "Si", "Si", "Si", "Ge", "Ge", "Ge", "Si", "Si", "Si", "Ge", "Ge", "Ge", "Si", "Si", "Si", "Ge", "Ge", "Ge", "Si", "Si", "Si", "Ge", "Ge", "Ge", "Si", "Si", "Si", "Ge", "Ge", "Ge", "Si", "Ge", "Ge", "Si", "Ge", "Si", "Ge", "Ge", "Si", "Si", "Ge", "Si", "Ge", "Ge", "Si", "Co", "Si", "Si", "Ge", "Co", "Al", "Co", "Al", "Co", "Co", "Co", "Al", "Al", "Al", "Si", "Co", "Co", "Co", "Co", "Co", "Co", "Al", "Al", "Al", "Al", "Al", "Al", "Al", "Al", "Al", "Al", "Al", "Al", "Co", "Co", "Co", "Co", "Co", "Co", "Al", "Al", "Al", "Al", "Al", "Al", "Co", "Co", "Co", "Co", "Co", "Co", "Al", "Al", "Al", "Al", "Al", "Al", "Co", "Co", "Co", "Co", "Co", "Co"], "cartesian_positions_angstrom": [[2.339, 4.716, -15.729], [-6.81, 5.653, -15.716], [-4.196, 6.579, -15.683], [-2.875, 2.895, -15.656], [-0.271, 3.81, -15.661], [-1.57, 7.498, -15.662], [-4.832, 4.268, -15.724], [-3.543, 8.873, -15.719], [-6.15, 7.956, -15.685], [-0.939, 1.502, -15.672], [-2.221, 5.203, -15.667], [0.39, 6.141, -15.645], [-2.235, 9.329, -13.806], [3.608, 5.244, -13.77], [1.718, 6.539, -13.736], [1.034, 4.331, -13.706], [-3.49, 4.725, -13.703], [-5.518, 6.102, -13.666], [0.416, 1.944, -13.626], [-4.867, 8.498, -13.63], [-2.929, 7.033, -13.584], [-0.927, 5.652, -13.574], [-1.528, 3.275, -13.552], [-0.19, 7.918, -13.532], [-1.793, 7.777, -11.793], [-4.816, 4.296, -11.816], [-7.073, 5.017, -11.79], [-4.469, 6.597, -11.752], [0.313, 3.851, -11.596], [-2.686, 3.097, -11.527], [-6.143, 7.659, -10.182], [-3.694, 4.985, -10.019], [1.83, 6.946, -9.784], [0.013, 5.405, -9.755], [0.07, 0.362, -9.741], [-1.989, 6.67, -9.719], [-2.007, 8.248, -7.882], [-5.816, 8.443, -7.924], [-3.842, 9.828, -7.908], [-1.981, 2.723, -7.79], [-3.962, 4.071, -7.824], [-0.014, 4.124, -7.763], [-3.944, 5.529, -5.903], [-7.795, 5.568, -5.881], [-0.018, 5.551, -5.859], [-1.99, 6.925, -5.879], [-5.845, 6.985, -5.949], [1.967, 6.895, -5.846], [-1.96, 8.317, -3.921], [-5.881, 8.317, -3.921], [-1.96, 2.772, -3.921], [-3.921, 4.158, -3.921], [-3.921, 9.703, -3.921], [0.0, 4.158, -3.921], [-3.921, 5.545, -1.96], [0.0, 0.0, -1.96], [0.0, 5.545, -1.96], [-1.96, 6.931, -1.96], [-5.881, 6.931, -1.96], [1.96, 6.931, -1.96], [-1.96, 8.317, 0.0], [-5.881, 8.317, 0.0], [-1.96, 2.772, 0.0], [-3.921, 4.158, 0.0], [-3.921, 9.703, 0.0], [0.0, 4.158, 0.0], [-3.921, 5.545, 1.96], [-7.841, 5.545, 1.96], [0.0, 5.545, 1.96], [-1.96, 6.931, 1.96], [-5.881, 6.931, 1.96], [1.96, 6.931, 1.96], [-1.96, 8.317, 3.921], [1.96, 2.772, 3.921], [-1.96, 2.772, 3.921], [-3.921, 4.158, 3.921], [-3.921, 9.703, 3.921], [0.0, 4.158, 3.921], [-3.944, 5.569, 5.848], [-7.835, 5.552, 5.944], [-0.014, 5.503, 5.887], [-1.972, 6.901, 5.815], [-5.863, 7.023, 5.981], [1.95, 6.881, 5.869], [-1.974, 8.386, 7.66], [-3.873, 4.084, 7.699], [-0.081, 4.12, 7.853], [-1.974, 2.677, 7.844], [-3.712, 9.938, 8.095], [-6.062, 8.204, 8.199], [-6.403, 6.122, 9.385], [-2.15, 6.986, 9.5], [-3.977, 5.464, 9.628], [-0.272, 5.629, 9.687], [1.488, 7.213, 9.982], [-4.994, 9.166, 10.093], [-2.026, 8.506, 11.438], [-3.074, 3.669, 11.434], [2.295, 5.514, 11.529], [-5.065, 5.185, 11.524], [-7.044, 6.379, 11.662], [-4.41, 7.405, 11.626], [-0.756, 4.662, 11.794], [-0.564, 8.724, 13.346], [0.192, 2.864, 13.41], [0.926, 5.191, 13.39], [-2.431, 1.972, 13.444], [-0.487, 0.548, 13.448], [-5.705, 6.936, 13.434], [-3.085, 7.799, 13.45], [-5.045, 9.259, 13.499], [-3.663, 5.484, 13.474], [-6.406, 4.624, 13.518], [-1.121, 6.478, 13.515], [0.159, 6.955, 15.403], [1.472, 3.253, 15.452], [-2.414, 6.054, 15.442], [-1.119, 2.319, 15.458], [-5.029, 5.099, 15.47], [-3.749, 9.725, 15.489], [-0.494, 4.625, 15.402], [-3.064, 3.721, 15.414], [2.132, 5.569, 15.481], [-4.399, 7.41, 15.49], [-7.006, 6.49, 15.493], [-1.784, 8.358, 15.485], [-2.434, 1.87, 17.457], [-6.353, 4.642, 17.482], [-1.125, 6.493, 17.46], [0.174, 2.792, 17.47], [-5.057, 9.262, 17.48], [-3.735, 5.566, 17.467], [0.825, 5.104, 17.465], [-3.091, 7.882, 17.488], [-1.778, 4.183, 17.444], [-0.475, 0.477, 17.492], [-5.702, 6.952, 17.488], [-4.387, 3.256, 17.465], [2.136, 5.564, 19.483], [-1.778, 8.34, 19.472], [-0.476, 4.641, 19.472], [-7.014, 6.488, 19.486], [-4.398, 7.415, 19.481], [-3.083, 3.718, 19.466], [1.482, 3.255, 19.484], [-2.434, 6.028, 19.47], [-1.127, 2.332, 19.479], [-3.743, 9.724, 19.488], [-5.047, 5.105, 19.478], [0.181, 6.952, 19.469], [-5.053, 9.268, 21.492], [-1.127, 6.485, 21.471], [0.179, 2.798, 21.497], [-6.357, 4.642, 21.489], [-3.745, 5.558, 21.474], [-2.428, 1.87, 21.48], [-5.709, 6.953, 21.483], [-1.78, 4.178, 21.479], [-0.472, 0.487, 21.498], [-3.091, 7.876, 21.468], [-4.394, 3.254, 21.469], [0.834, 5.104, 21.49]]}, "structure_relaxed_in_r2scan": {"lattice_angstrom": [[3.921, 5.545, 0.0], [-7.841, 5.545, 0.0], [1.098, -2.87, 39.17]], "species": ["Al", "Al", "Al", "Al", "Al", "Al", "Co", "Co", "Co", "Co", "Co", "Co", "Al", "Co", "Si", "Co", "Al", "Co", "Al", "Al", "Co", "Al", "Co", "Co", "Si", "Co", "Ge", "Si", "Ge", "Ge", "Ge", "Si", "Ge", "Si", "Si", "Ge", "Si", "Si", "Ge", "Si", "Ge", "Ge", "Si", "Si", "Si", "Ge", "Ge", "Ge", "Si", "Si", "Si", "Ge", "Ge", "Ge", "Si", "Si", "Si", "Ge", "Ge", "Ge", "Si", "Si", "Si", "Ge", "Ge", "Ge", "Si", "Si", "Si", "Ge", "Ge", "Ge", "Si", "Si", "Si", "Ge", "Ge", "Ge", "Si", "Si", "Si", "Ge", "Ge", "Ge", "Si", "Ge", "Ge", "Si", "Ge", "Si", "Ge", "Ge", "Si", "Si", "Ge", "Si", "Ge", "Ge", "Si", "Co", "Si", "Si", "Ge", "Co", "Al", "Co", "Al", "Co", "Co", "Co", "Al", "Al", "Al", "Si", "Co", "Co", "Co", "Co", "Co", "Co", "Al", "Al", "Al", "Al", "Al", "Al", "Al", "Al", "Al", "Al", "Al", "Al", "Co", "Co", "Co", "Co", "Co", "Co", "Al", "Al", "Al", "Al", "Al", "Al", "Co", "Co", "Co", "Co", "Co", "Co", "Al", "Al", "Al", "Al", "Al", "Al", "Co", "Co", "Co", "Co", "Co", "Co"], "cartesian_positions_angstrom": [[2.342, 4.724, -15.712], [-6.803, 5.656, -15.701], [-4.186, 6.585, -15.663], [-2.869, 2.896, -15.631], [-0.268, 3.812, -15.643], [-1.565, 7.503, -15.638], [-4.824, 4.272, -15.702], [-3.536, 8.881, -15.701], [-6.147, 7.96, -15.673], [-0.933, 1.504, -15.656], [-2.217, 5.204, -15.638], [0.39, 6.143, -15.631], [-2.225, 9.331, -13.783], [3.612, 5.25, -13.757], [1.721, 6.54, -13.725], [1.032, 4.337, -13.711], [-3.491, 4.727, -13.661], [-5.51, 6.114, -13.674], [0.426, 1.947, -13.606], [-4.868, 8.502, -13.621], [-2.935, 7.042, -13.554], [-0.92, 5.663, -13.547], [-1.511, 3.278, -13.538], [-0.165, 7.916, -13.511], [-1.766, 7.778, -11.775], [-4.831, 4.301, -11.798], [-7.061, 5.006, -11.778], [-4.464, 6.576, -11.74], [0.27, 3.854, -11.603], [-2.685, 3.102, -11.497], [-6.141, 7.669, -10.196], [-3.644, 4.965, -10.023], [1.82, 6.937, -9.776], [0.005, 5.39, -9.729], [0.062, 0.36, -9.742], [-1.964, 6.678, -9.704], [-2.009, 8.255, -7.867], [-5.825, 8.435, -7.916], [-3.858, 9.822, -7.895], [-1.999, 2.712, -7.776], [-3.964, 4.08, -7.824], [-0.03, 4.102, -7.75], [-3.942, 5.526, -5.899], [-7.804, 5.566, -5.876], [-0.025, 5.546, -5.856], [-1.994, 6.927, -5.874], [-5.85, 6.974, -5.942], [1.959, 6.889, -5.84], [-1.96, 8.317, -3.921], [-5.881, 8.317, -3.921], [-1.96, 2.772, -3.921], [-3.921, 4.158, -3.921], [-3.921, 9.703, -3.921], [0.0, 4.158, -3.921], [-3.921, 5.545, -1.96], [0.0, 0.0, -1.96], [0.0, 5.545, -1.96], [-1.96, 6.931, -1.96], [-5.881, 6.931, -1.96], [1.96, 6.931, -1.96], [-1.96, 8.317, 0.0], [-5.881, 8.317, 0.0], [-1.96, 2.772, 0.0], [-3.921, 4.158, 0.0], [-3.921, 9.703, 0.0], [0.0, 4.158, 0.0], [-3.921, 5.545, 1.96], [-7.841, 5.545, 1.96], [0.0, 5.545, 1.96], [-1.96, 6.931, 1.96], [-5.881, 6.931, 1.96], [1.96, 6.931, 1.96], [-1.96, 8.317, 3.921], [1.96, 2.772, 3.921], [-1.96, 2.772, 3.921], [-3.921, 4.158, 3.921], [-3.921, 9.703, 3.921], [0.0, 4.158, 3.921], [-3.942, 5.572, 5.839], [-7.831, 5.551, 5.954], [-0.007, 5.502, 5.881], [-1.966, 6.9, 5.809], [-5.859, 7.028, 5.992], [1.959, 6.881, 5.872], [-1.959, 8.382, 7.646], [-3.874, 4.095, 7.687], [-0.111, 4.123, 7.846], [-1.993, 2.682, 7.836], [-3.63, 9.986, 8.113], [-6.157, 8.147, 8.234], [-6.364, 6.091, 9.414], [-2.121, 7.0, 9.496], [-3.912, 5.451, 9.624], [-0.274, 5.616, 9.682], [1.476, 7.222, 9.974], [-4.982, 9.181, 10.006], [-2.006, 8.524, 11.444], [-3.091, 3.681, 11.407], [2.297, 5.542, 11.516], [-5.096, 5.244, 11.457], [-7.073, 6.351, 11.667], [-4.406, 7.445, 11.609], [-0.769, 4.643, 11.794], [-0.556, 8.705, 13.328], [0.176, 2.861, 13.39], [0.942, 5.198, 13.374], [-2.442, 1.958, 13.445], [-0.492, 0.536, 13.453], [-5.708, 6.956, 13.408], [-3.086, 7.81, 13.439], [-5.046, 9.266, 13.491], [-3.678, 5.494, 13.44], [-6.387, 4.626, 13.494], [-1.125, 6.468, 13.496], [0.156, 6.948, 15.415], [1.47, 3.247, 15.44], [-2.42, 6.049, 15.428], [-1.118, 2.318, 15.454], [-5.036, 5.098, 15.451], [-3.744, 9.727, 15.473], [-0.493, 4.629, 15.391], [-3.067, 3.719, 15.399], [2.13, 5.568, 15.47], [-4.395, 7.408, 15.469], [-7.008, 6.487, 15.476], [-1.782, 8.35, 15.461], [-2.435, 1.865, 17.451], [-6.351, 4.641, 17.472], [-1.128, 6.489, 17.452], [0.174, 2.789, 17.464], [-5.057, 9.26, 17.471], [-3.732, 5.565, 17.456], [0.824, 5.098, 17.458], [-3.091, 7.882, 17.474], [-1.78, 4.178, 17.439], [-0.474, 0.474, 17.483], [-5.7, 6.95, 17.472], [-4.388, 3.253, 17.453], [2.136, 5.561, 19.483], [-1.777, 8.338, 19.469], [-0.475, 4.638, 19.473], [-7.012, 6.487, 19.484], [-4.397, 7.413, 19.477], [-3.082, 3.715, 19.465], [1.482, 3.251, 19.484], [-2.432, 6.025, 19.467], [-1.128, 2.328, 19.478], [-3.743, 9.722, 19.484], [-5.046, 5.103, 19.471], [0.182, 6.949, 19.47], [-5.053, 9.264, 21.496], [-1.124, 6.483, 21.478], [0.18, 2.794, 21.503], [-6.356, 4.64, 21.49], [-3.744, 5.556, 21.477], [-2.426, 1.868, 21.489], [-5.708, 6.949, 21.488], [-1.778, 4.174, 21.49], [-0.472, 0.483, 21.508], [-3.089, 7.873, 21.472], [-4.392, 3.253, 21.473], [0.835, 5.1, 21.5]]}}, {"contact_face": "(110)", "contact_strains_percent": [-1.8, -1.8], "area_angstrom2": 43.5, "formula": "Al24Co29Ge26Si24", "electron_barrier_eV": 0.67, "hole_barrier_eV": 0.37, "interface_energy_J_per_m2": 1.5, "rough_electron_barriers_at_the_semiconductors_upper_and_lower_faces_from_the_field_in_its_middle_eV": [0.55, 0.78], "k_mesh": [4, 4, 1], "largest_force_eV_per_angstrom": 0.096, "relaxation_settled": true, "thickest_mixed_layer_angstrom": 1.9, "contact_atoms": 53, "contact_atoms_over_3.6_angstrom_from_the_semiconductors": 28, "structure_from_the_learned_potential": {"lattice_angstrom": [[3.921, 5.545, 0.0], [-3.921, 5.545, 0.0], [1.351, -2.988, 36.765]], "species": ["Al", "Al", "Al", "Al", "Co", "Co", "Co", "Co", "Si", "Si", "Co", "Co", "Al", "Co", "Co", "Al", "Si", "Si", "Ge", "Co", "Ge", "Ge", "Ge", "Si", "Ge", "Ge", "Si", "Si", "Si", "Ge", "Ge", "Si", "Si", "Ge", "Ge", "Si", "Si", "Ge", "Ge", "Si", "Si", "Ge", "Ge", "Si", "Si", "Ge", "Ge", "Si", "Si", "Ge", "Ge", "Si", "Si", "Ge", "Ge", "Ge", "Ge", "Si", "Si", "Si", "Si", "Ge", "Ge", "Ge", "Ge", "Co", "Co", "Co", "Co", "Al", "Al", "Co", "Co", "Co", "Co", "Al", "Al", "Al", "Al", "Al", "Al", "Al", "Al", "Co", "Co", "Co", "Co", "Al", "Al", "Al", "Al", "Co", "Co", "Co", "Co", "Al", "Al", "Al", "Al", "Co", "Co", "Co", "Co"], "cartesian_positions_angstrom": [[-0.009, 6.976, -14.832], [-0.006, 1.43, -14.83], [-0.011, 4.206, -14.792], [-0.003, 9.751, -14.789], [1.953, 5.609, -14.782], [-1.967, 8.346, -14.793], [-1.967, 5.595, -14.746], [1.954, 8.361, -14.747], [1.954, 6.989, -12.901], [-1.967, 6.95, -12.908], [-0.004, 5.638, -12.73], [-0.01, 11.187, -12.722], [1.956, 4.241, -12.847], [-0.029, 2.759, -12.782], [0.018, 8.298, -12.783], [-1.97, 4.204, -12.651], [0.011, 1.478, -10.868], [-0.012, 7.013, -10.871], [-0.41, 9.943, -10.602], [-1.961, 8.25, -11.087], [0.336, 4.351, -10.644], [1.959, 6.726, -9.524], [-1.961, 6.536, -9.323], [1.965, 2.768, -7.76], [0.022, 9.681, -7.995], [-0.005, 4.144, -8.005], [1.968, 8.296, -7.774], [-3.906, 5.521, -5.95], [-0.01, 5.52, -5.952], [-1.956, 6.928, -5.831], [1.965, 6.903, -5.848], [-1.96, 8.317, -3.921], [-1.96, 2.772, -3.921], [0.0, 9.703, -3.921], [0.0, 4.158, -3.921], [0.0, 0.0, -1.96], [0.0, 5.545, -1.96], [-1.96, 6.931, -1.96], [1.96, 6.931, -1.96], [-1.96, 8.317, 0.0], [-1.96, 2.772, 0.0], [0.0, 9.703, 0.0], [0.0, 4.158, 0.0], [-3.921, 5.545, 1.96], [0.0, 5.545, 1.96], [-1.96, 6.931, 1.96], [1.96, 6.931, 1.96], [1.96, 2.772, 3.921], [-1.96, 2.772, 3.921], [0.0, 9.703, 3.921], [0.0, 4.158, 3.921], [-3.924, 5.539, 5.894], [-0.004, 5.539, 5.894], [-1.962, 6.926, 5.881], [1.959, 6.926, 5.881], [-0.009, 9.687, 7.856], [-0.009, 4.143, 7.856], [1.952, 8.326, 7.829], [1.952, 2.782, 7.829], [-3.861, 5.554, 9.799], [0.06, 5.554, 9.799], [-1.981, 7.014, 9.836], [1.94, 7.014, 9.836], [-0.627, 9.487, 11.824], [-0.627, 3.943, 11.824], [-2.662, 5.349, 11.864], [1.259, 5.349, 11.864], [1.376, 8.148, 11.947], [1.376, 2.603, 11.947], [-0.606, 1.254, 12.009], [-0.606, 6.798, 12.009], [3.286, 5.354, 13.926], [-0.635, 5.354, 13.926], [-0.607, 2.622, 13.964], [-0.607, 8.167, 13.964], [1.342, 6.757, 13.929], [-2.579, 6.757, 13.929], [-2.582, 3.994, 13.951], [1.339, 3.994, 13.951], [-0.618, 3.991, 15.959], [-0.618, 6.76, 15.942], [-0.618, 9.536, 15.959], [-0.618, 1.215, 15.942], [-2.58, 5.378, 15.95], [1.344, 2.602, 15.954], [1.341, 5.378, 15.95], [1.344, 8.146, 15.954], [-2.578, 3.989, 17.956], [-2.578, 6.762, 17.953], [1.343, 3.989, 17.956], [1.344, 6.762, 17.953], [3.304, 5.378, 17.957], [-0.617, 2.601, 17.959], [-0.617, 5.378, 17.956], [-0.617, 8.146, 17.957], [-0.617, 9.538, 19.958], [-0.617, 1.218, 19.971], [-0.617, 3.986, 19.957], [-0.617, 6.761, 19.961], [1.347, 5.379, 19.96], [1.344, 8.144, 19.962], [-2.579, 5.379, 19.96], [1.344, 2.599, 19.962]]}, "structure_relaxed_in_r2scan": {"lattice_angstrom": [[3.921, 5.545, 0.0], [-3.921, 5.545, 0.0], [1.319, -2.973, 36.749]], "species": ["Al", "Al", "Al", "Al", "Co", "Co", "Co", "Co", "Si", "Si", "Co", "Co", "Al", "Co", "Co", "Al", "Si", "Si", "Ge", "Co", "Ge", "Ge", "Ge", "Si", "Ge", "Ge", "Si", "Si", "Si", "Ge", "Ge", "Si", "Si", "Ge", "Ge", "Si", "Si", "Ge", "Ge", "Si", "Si", "Ge", "Ge", "Si", "Si", "Ge", "Ge", "Si", "Si", "Ge", "Ge", "Si", "Si", "Ge", "Ge", "Ge", "Ge", "Si", "Si", "Si", "Si", "Ge", "Ge", "Ge", "Ge", "Co", "Co", "Co", "Co", "Al", "Al", "Co", "Co", "Co", "Co", "Al", "Al", "Al", "Al", "Al", "Al", "Al", "Al", "Co", "Co", "Co", "Co", "Al", "Al", "Al", "Al", "Co", "Co", "Co", "Co", "Al", "Al", "Al", "Al", "Co", "Co", "Co", "Co"], "cartesian_positions_angstrom": [[0.003, 6.951, -14.804], [0.004, 1.409, -14.79], [0.002, 4.184, -14.767], [0.006, 9.731, -14.76], [1.965, 5.587, -14.749], [-1.958, 8.319, -14.772], [-1.959, 5.58, -14.715], [1.966, 8.341, -14.741], [1.964, 6.987, -12.865], [-1.957, 6.945, -12.847], [0.005, 5.6, -12.718], [-0.006, 11.168, -12.687], [1.983, 4.203, -12.803], [-0.016, 2.759, -12.775], [0.027, 8.262, -12.809], [-1.977, 4.177, -12.647], [0.033, 1.509, -10.865], [0.024, 7.025, -10.89], [-0.584, 10.111, -10.417], [-1.926, 8.233, -11.009], [0.341, 4.366, -10.623], [1.974, 6.757, -9.528], [-1.937, 6.441, -9.304], [1.951, 2.744, -7.773], [-0.002, 9.652, -7.916], [0.001, 4.142, -7.969], [1.973, 8.303, -7.745], [-3.91, 5.536, -5.926], [-0.016, 5.538, -5.939], [-1.966, 6.933, -5.826], [1.959, 6.905, -5.828], [-1.96, 8.317, -3.921], [-1.96, 2.772, -3.921], [0.0, 9.703, -3.921], [0.0, 4.158, -3.921], [0.0, 0.0, -1.96], [0.0, 5.545, -1.96], [-1.96, 6.931, -1.96], [1.96, 6.931, -1.96], [-1.96, 8.317, 0.0], [-1.96, 2.772, 0.0], [0.0, 9.703, 0.0], [0.0, 4.158, 0.0], [-3.921, 5.545, 1.96], [0.0, 5.545, 1.96], [-1.96, 6.931, 1.96], [1.96, 6.931, 1.96], [1.96, 2.772, 3.921], [-1.96, 2.772, 3.921], [0.0, 9.703, 3.921], [0.0, 4.158, 3.921], [-3.902, 5.55, 5.879], [0.019, 5.55, 5.879], [-1.943, 6.934, 5.88], [1.978, 6.934, 5.88], [0.024, 9.695, 7.821], [0.025, 4.15, 7.821], [1.99, 8.347, 7.806], [1.991, 2.802, 7.807], [-3.787, 5.572, 9.735], [0.135, 5.572, 9.734], [-1.929, 6.993, 9.784], [1.992, 6.994, 9.784], [-0.636, 9.484, 11.806], [-0.636, 3.939, 11.806], [-2.649, 5.319, 11.866], [1.272, 5.32, 11.865], [1.362, 8.125, 11.921], [1.362, 2.582, 11.921], [-0.611, 1.228, 11.967], [-0.612, 6.773, 11.967], [3.258, 5.347, 13.915], [-0.662, 5.346, 13.914], [-0.629, 2.608, 13.936], [-0.629, 8.152, 13.937], [1.32, 6.743, 13.899], [-2.6, 6.742, 13.898], [-2.605, 3.982, 13.92], [1.316, 3.982, 13.921], [-0.642, 3.982, 15.936], [-0.642, 6.75, 15.922], [-0.642, 9.527, 15.936], [-0.642, 1.205, 15.922], [-2.605, 5.368, 15.937], [1.319, 2.592, 15.937], [1.315, 5.368, 15.937], [1.32, 8.137, 15.937], [-2.6, 3.982, 17.949], [-2.601, 6.753, 17.948], [1.321, 3.982, 17.948], [1.321, 6.754, 17.947], [3.281, 5.368, 17.949], [-0.64, 2.593, 17.949], [-0.64, 5.368, 17.951], [-0.64, 8.138, 17.947], [-0.638, 9.531, 19.962], [-0.638, 1.211, 19.976], [-0.639, 3.979, 19.963], [-0.638, 6.754, 19.968], [1.325, 5.372, 19.96], [1.322, 8.139, 19.967], [-2.601, 5.371, 19.962], [1.322, 2.594, 19.962]]}}], "notes_on_the_results": {"notes": ["in 2 of its 3 cells the two crystals have mixed, so the interface isn't abrupt: the barrier there is that of the mixed layer found, and not of the contact's own crystal and face, and the interface energy includes the heat of that reaction, as far as this thin cell and short search let it go", "the search could add or remove atoms at the chemical potentials given, as if from a reservoir, and the interface energy includes what that gained; had the two crystals been their only source, with pure elements left over, the same cells would give 1.64 J/m², or less if those elements reacted in turn"]}, "run_times": ["structure search with the learned potential PET-MAD, 3 runs (103 to 162 atoms): 585 to 990 s each on 16 vCPUs (AMD EPYC).", "r²SCAN relaxation in our DFT code, 3 runs (103 to 162 atoms): 156 to 340 s each on 16 vCPUs (Intel Xeon).", "r²SCAN single point in our DFT code (160 atoms): 1,543 s on 16 vCPUs (Intel Xeon).", "r²SCAN single point in our DFT code, 2 runs (103 to 162 atoms): 165 to 234 s each on 16 vCPUs (Intel Xeon)."]}